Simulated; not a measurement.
{"formula": "La2Ni3Rh", "space_group": "R-3m", "property": "optical response and colour of a metal", "method": {"name": "r²SCAN", "program": "dft", "known_error": "In our tests on 21 metals, its reflectance near 633 nm missed the measured one by 4 percentage points in the median, but by 19 to 28 in copper, TiN and AuAl₂, and in an earlier test by 38 in VN."}, "notes": ["The spectrum is that of independent particles, without local fields or spin–orbit coupling. The free electrons' damping isn't calculated, but taken as 0.1 eV. The transitions between bands are smeared by 0.1 eV, and their lifetimes, which would smooth peaks and dips, are left out.", "A reflectance is a flat surface's at normal incidence, and the colour is that of its mirror reflection in daylight. They and ε are means over polarisations. The film is free-standing and has that mean ε, and the sunlight is AM1.5G. The sphere is far smaller than the wavelength, and a value for a range is a mean over photon energy. The dip is the lowest clear local minimum from 390 to 750 nm, and its place is only rough.", "r²SCAN misplaces the f levels of La, so the transitions from or to them are unreliable.", "The lowest plasmon is taken as the first energy at which ε₁ rises through zero with an ε₂ under 2, or under 5 if that zero is sharp. The strongest peak of energy loss can lie far higher. Over 8 eV ε₁ often grazes zero, so the plasmon can be many eV wide, and another zero could have counted. Its energy hasn't been tested against measurement."], "structure": {"cell": {"a": 5.138, "c": 13.242}, "sites": [["La", "6c", 0, 0, 0.3774], ["Ni", "9d", 0.5, 0, 0.5], ["Rh", "3a", 0, 0, 0]], "relaxed_in": "r²SCAN", "starting_structure": "a calculated one from the Alexandria database"}, "values": {"unscreened_plasma_energy_of_free_electrons_eV": 3.52, "least_unscreened_plasma_energy_over_polarisations_eV": 3.4, "polarisation_of_plasmon_and_onset": "none, as they are those of the mean ε", "lowest_plasmon_eV": 10.87, "interband_onset_eV": null, "reflectance_percent": {"450 nm": 56, "550 nm": 52, "633 nm": 52, "650 nm": 54}, "permittivity_at_633_nm": {"ε1": 1.6, "ε2": 20}, "dip_in_reflectance": {"wavelength_nm": 590, "reflectance_percent": 51}, "interband_ε2": {"0.5 eV": 37, "0.75 eV": 32, "1 eV": 49, "1.25 eV": 49, "1.5 eV": 33, "2 eV": 20, "3 eV": 22, "5 eV": 8.7}, "colour_CIELAB": {"L*": 77, "a*": 1, "b*": -4, "C*": 4}, "sunlight_absorbed_by_an_opaque_piece_percent": 41, "daylight_through_a_10_nm_film_percent": 21, "width_of_hyperbolic_range_eV": 0.0, "absorption_of_a_small_sphere_in_water_um2_per_um3": {"400 to 700 nm": 11, "700 to 1350 nm": 3.8}, "mean_interband_ε2_from_800_to_2500_nm": 41}, "ground_state": {"method": "r²SCAN", "program": "dft", "energy_above_hull_meV_per_atom": 42, "magnetic_order": "none"}, "notes_on_the_results": {"notes": ["The free electrons' plasma energy is 3.52 eV (3.6 across c and 3.4 along c). The mean ε₁ first rises through zero at 0.59 eV, but with an ε₂ of 39 that is too damped to count as a plasmon. The lowest zero that is sharp, or has little loss, is the plasmon at 10.87 eV.", "Up to 8 eV, the mean ε₂ of the transitions between bands has a local peak of 53 at 1.1 eV. It is already over 1 at 0.3 eV, the lowest energy that is looked at, so no onset is given. A clear window, in which it stays under 1 just above the plasmon, is looked for only where the plasmon lies under 5 eV.", "The absorption of a small sphere of it in water has no strong, clear peak between 0.5 and 5 eV, but rises to 60 μm² per μm³ by 5 eV. The sphere's plasmon needs ε₁ near −3.5 and a small ε₂.", "From 1.22 eV to 1.32 eV, ε₁ is negative for one polarisation and positive for another, and that is the widest of several such stretches. But to count as hyperbolic it has to be larger in size than ε₂ in both, and no such range is 0.05 eV wide. Within that stretch it comes nearest at 1.26 eV, where ε is 3.5 + 47i across c and −4.7 + 53i along c."]}, "run_times": {"this_property": ["r²SCAN single point with independent-particle optics (6 atoms, 9×9×9 k-mesh, 124 bands, k·p interpolation between the k-points): 68 s on 4 vCPUs (AMD EPYC 9R45)."]}}